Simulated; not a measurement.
{"formula": "ZrCoP", "space_group": "Pnma", "property": "electron–phonon coupling and superconductivity", "method": {"name": "An attempt at harmonic phonons and their coupling to the electrons by linear response in r²SCAN, without spin–orbit coupling, and then at the isotropic Eliashberg equations, with an assumed μ* of 0.13, the conventional value (arXiv:cond-mat/9604124), which we take at the phonons' root mean square energy", "program": "dft"}, "notes": ["The DFT code relaxed the crystal again in r²SCAN, where its volume is the same. Linear response gave its harmonic phonons and their coupling to the electrons, on a mesh that stands for a supercell 11 Å wide. The electrons' smearing of 0.4 eV, with which the phonons were calculated, can hide a weak charge-density wave. For the sums over the Fermi surface, the phonons and their coupling were interpolated onto a much denser mesh."], "caution": "Some of these results are doubtful; see the notes after them.", "values": {"electron_phonon_coupling_lambda": null, "superconducting_temperature_K": null}, "structure": {"cell": {"a": 6.317, "b": 3.685, "c": 7.109}, "sites": [["Zr", "4c", 0.0174, 0.25, 0.1843], ["Co", "4c", 0.137, 0.25, 0.5605], ["P", "4c", 0.276, 0.25, 0.8889]], "relaxed_in": "r²SCAN", "starting_structure": "a calculated one from the Materials Project"}, "ground_state": {"method": "r²SCAN", "program": "dft", "energy_above_hull_meV_per_atom": 0, "magnetic_order": "none"}, "notes_on_the_results": {"notes": ["No value is given. It is a semimetal or a poor metal, with a plasma energy of 0.9 eV in r²SCAN, whose few carriers depend too much on the functional and the mesh.", "The run's numbers follow all the same. They may be far off.", "Coupling: λ = 0.06, with 0.07 states per eV per atom at r²SCAN's Fermi level. The density of states is averaged over much less than 0.1 eV, and a mean over that range differs from it. The phonons that couple have a logarithmic mean of 25.5 meV and a root mean square of 29.4 meV, so λ⟨ω²⟩ = 48 meV². That product goes inversely as the mass of the atoms that move, so it weighs light atoms most, and compares the strength of scattering only between crystals of like masses. The highest phonon is 51.7 meV.", "Phonons under 25.3 meV give half of λ. By wavevector, the 6% of the zone that couples most strongly gives half. The three lowest of the 36 branches give 6%. By the atoms that move, Zr gives 0.02, Co gives 0.02 and P gives 0.01.", "Transition: the isotropic Eliashberg equations give none down to 0.1 K with an assumed repulsion of μ* = 0.13, or even 0.10.", "The coupling makes the electrons 1 + λ = 1.06 times as heavy, and with that their heat capacity over the temperature is γ = 0.52 mJ/(mol K²) per formula unit. The bands alone give a plasma energy of E = 0.9 eV and a Fermi speed of v = 0.26 × 10⁶ m/s, in the mean over directions. With no isotropic transition, no gap, penetration depth or coherence length is given.", "With an eighth of the points on the mesh for the Fermi surface, λ comes out 3% lower. The full mesh's density of states is within 3% of the converged one. The phonons' own mesh wasn't refined. At q = (0, 0, 0.5), q = (0, 0.5, 0), q = (0, 0.5, 0.5), q = (0.5, 0, 0.5), q = (0.5, 0.5, 0) and q = (0.5, 0.5, 0.5) in the reciprocal axes of the cell that is given, where a distortion would double the primitive cell, the phonons are merely interpolated, so an instability there could be missed."], "on_the_method": {"known_error": "In our tests on 39 superconductors it gave 0.3 to 5.5 times the measured transition temperature, and typically 1.3 times, on 20 its λ was typically 1.5 times the value inferred from experiment, and a few metals that hardly superconduct, or don't, got transitions of up to 12 K. Those runs had passed the checks that this one failed."}}, "run_times": {"this_property": ["r²SCAN single point, 2 runs (12 atoms): 5 s (60 k-points) and 41 s (540 k-points) on 4 vCPUs (Intel Xeon).", "r²SCAN relaxation (12 atoms, 224 k-points, 3 steps): 11 s on 4 vCPUs (Intel Xeon 6975P-C).", "r²SCAN DFPT electron–phonon coupling with its ground state, Boltzmann resistivity and Eliashberg equations (12 atoms, 324 k-points, 12-point q-mesh, 6,144-point fine k- and q-mesh): 42 min on 60 vCPUs (Intel Xeon).", "Together these used 42 vCPU-hours."]}}